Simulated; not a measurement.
{"formula": "AgZnGaTe3", "space_group": "Cm", "property": "a calculation that gave no result", "of": {"calculation": "a switching path"}, "method": {"name": "a switching path, for the crystal as relaxed in r²SCAN+rVV10", "program": "The DFT code for the ground state"}, "notes": ["The remaining notes are on the crystal's structure and ground state.", "r²SCAN+rVV10 puts Cu's and Ag's filled d levels too high, so such a compound's gap is typically 0.6 to 1.1 eV too narrow, and can close.", "With spin–orbit coupling a gap in r²SCAN+rVV10 is usually too narrow, so it needn't be nearer the real one than the gap without."], "structure": {"cell": {"a": 14.475, "b": 4.325, "c": 6.264, "beta": 115.54}, "sites": [["Ag", "2a", 0, 0, 0], ["Zn", "2a", 0.3327, 0, 0.3272], ["Ga", "2a", 0.6645, 0, 0.6748], ["Te", "2a", 0.1719, 0, 0.4286], ["Te", "2a", 0.4971, 0, 0.7254], ["Te", "2a", 0.8269, 0, 0.0819]], "relaxed_in": "r²SCAN+rVV10", "starting_structure": "a calculated one, made by putting other elements into a structure from the Materials Project or the Crystallography Open Database and relaxing it with the learned potential PET-OMat"}, "ground_state": {"method": "r²SCAN+rVV10", "program": "dft", "energy_above_hull_meV_per_atom": 17, "magnetic_order": "none"}, "notes_on_the_results": {"notes": ["The polarisation would be the change from a reference, a non-polar structure halfway to the reversed crystal, and each one that DFT was given couldn't be relaxed, or changed too far as it relaxed. The search found only far references, which take a large shear, or a shift of over 1.2 Å for some atom or 0.56 Å as a root mean square. A real crystal may well not switch by so long a route. Of four far references that were found, DFT was given only the nearest two."]}, "run_times": {"this_calculation": ["The learned potential PET-OMat, screening of polarisation-switching paths (6 atoms, 4 paths): 27 s on 4 vCPUs (AMD EPYC).", "r²SCAN+rVV10 relaxation, 4 runs (6 atoms): from 21 s (240 k-points, 8 steps) to 32 s (120 k-points, 20 steps) on 16 vCPUs (AMD EPYC), summing to 1.8 min.", "r²SCAN+rVV10 single point, 2 runs (6 atoms): 12 s (576 k-points) and 17 s (560 k-points) on 16 vCPUs (AMD EPYC).", "r²SCAN+rVV10 relaxation, unconverged (6 atoms, 112 k-points, 30 steps): 42 s on 16 vCPUs (AMD EPYC).", "Together these used 50 vCPU-minutes."]}}